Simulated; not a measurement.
{"formula": "Ba6P2I3Br", "space_group": "C2/m", "property": "relaxed structure and formation energy", "method": {"name": "r²SCAN+rVV10", "program": "dft"}, "notes": ["A learned potential took the relaxation's first steps, and DFT finished it. No distortion of lower symmetry was looked for, except any that an order of spins or orbitals brings, so the crystal may be unstable against one.", "The values with spin–orbit coupling rest on a further run, with no atom moved. All the others leave it out.", "The hull is built from a list of measured and predicted phases of these elements, in the same method. Most of those were relaxed by a learned potential and then loosely by DFT, which in a few left the potential's cell as it was.", "The states at the Fermi level are averaged over about 0.1 eV.", "A label such as Ba1 counts that element's sites, in the structure's order.", "Our list of phases has no other structure of this formula, so none was compared."], "values": {"formation_energy_eV_per_atom": -1.744, "energy_above_hull_meV_per_atom": 0, "cohesive_energy_eV_per_atom": 3.93, "band_gap_eV": 0.0, "states_at_fermi_level_per_eV_per_atom": 0.41, "unenhanced_sommerfeld_coefficient_mJ_per_K2_per_mol_of_atoms": 0.96, "density_g_per_cm3": 4.79, "volume_Å3_per_atom": 38.91, "magnetic_order": "none", "formation_energy_with_spin_orbit_eV_per_atom": -1.737, "band_gap_with_spin_orbit_eV": 0.0, "states_at_fermi_level_with_spin_orbit_per_eV_per_atom": 0.41, "dimensions_of_bonding": 3, "is_polar": false, "nearest_neighbours_Å": {"Ba–P": 3.16, "Ba–Br": 3.33, "Ba–I": 3.48}, "neighbours": {"Ba1": "2 P at 3.16 Å, 1 Br at 3.33 Å and 3 I (1 at 3.48 and 2 at 3.59 Å) [BaP₂BrI₃ octahedron, angles 78 to 97°]", "Ba2": "2 P at 3.16 and 3.17 Å, 1 Br at 3.36 Å and 3 I (1 at 3.51 and 2 at 3.63 Å) [BaP₂BrI₃ octahedron, angles 80 to 96°]", "P": "6 Ba (4 at 3.16 and 2 at 3.17 Å)", "I1": "6 Ba (2 at 3.48 and 4 at 3.63 Å)", "I2": "6 Ba (2 at 3.51, 2 at 3.59 and 2 at 3.63 Å)", "Br": "6 Ba (2 at 3.33 and 4 at 3.36 Å)"}, "lowest_mixture_of_other_formulas": [{"formula": "Ba8P3I4Br", "space_group": "R-3m", "share_of_atoms": 0.889, "formation_energy_eV_per_atom": -1.734, "structure_is_from": "Alexandria"}, {"formula": "BaIBr", "space_group": "Pnma", "share_of_atoms": 0.083, "formation_energy_eV_per_atom": -2.372, "structure_is_from": "the Materials Project"}, {"formula": "Ba", "share_of_atoms": 0.028}], "energy_above_that_mixture_meV_per_atom": -5}, "structure": {"cell": {"a": 8.183, "b": 14.131, "c": 8.515, "beta": 108.51}, "sites": [["Ba", "4i", 0.2187, 0, 0.2103], ["Ba", "8j", 0.2476, 0.3241, 0.2149], ["P", "4g", 0, 0.1676, 0], ["I", "2c", 0, 0, 0.5], ["I", "4h", 0, 0.3397, 0.5], ["Br", "2b", 0, 0.5, 0]], "relaxed_in": "r²SCAN+rVV10", "before_relaxation": {"source": "a calculated one from the Alexandria database", "space_group": "C2/m", "cell": {"a": 8.267, "b": 14.292, "c": 8.692, "beta": 108.39}, "sites": [["Ba", "4i", 0.2154, 0, 0.2078], ["Ba", "8j", 0.2478, 0.323, 0.2116], ["P", "4g", 0, 0.1675, 0], ["I", "2c", 0, 0, 0.5], ["I", "4h", 0, 0.3392, 0.5], ["Br", "2b", 0, 0.5, 0]]}}, "notes_on_the_results": {"notes": ["Through its 2 P, 3 I and 1 Br, each Ba shares edges with 12 Ba, and corners with 6 Ba (Ba–P/Br/I–Ba 173 to 180°).", "The formation energy is relative to bcc Ba, black P (measured enthalpies usually start from red P or else from white P, which lies higher), solid I₂ and solid Br₂.", "The relaxed crystal is itself among the listed phases, one from Alexandria.", "No moments survive from a start with parallel spins."], "on_the_method": {"known_error": "On compounds with a large volume per atom in our tests, it missed measured formation enthalpies by 0.06 eV per atom and volumes by 1.7% on average. Its competing phases and elements may have used any of our builds. Put on one zero, their energies agreed within 0.13 meV per atom in nine of ten, but about one magnetic run in fifty ended in another state."}}, "run_times": {"relaxation_and_ground_state": ["The learned potential PET-MAD, first guess at the structure, which DFT may not use (12 atoms): 7 s on 4 vCPUs (AMD EPYC).", "r²SCAN+rVV10 single point (12 atoms, 3×3×3 k-mesh, spin-polarised): 26 s on 4 vCPUs (Intel Xeon).", "r²SCAN+rVV10 single point, 2 runs (12 atoms, 84 k-points, light settings): 7 s and 13 s (spin-polarised) on 16 vCPUs (Intel Xeon).", "r²SCAN+rVV10 relaxation, 2 runs (12 atoms): 20 s (100 k-points, 6 steps) and 33 s (192 k-points, 4 steps) on 16 vCPUs (Intel Xeon).", "r²SCAN+rVV10 single point with band energies (12 atoms, 96 k-points, bands at 150 k-points): 33 s on 16 vCPUs (Intel Xeon).", "r²SCAN+rVV10 single point with density of states (12 atoms, 36 k-points, 288-point k-mesh for the density of states): 21 s on 16 vCPUs (Intel Xeon).", "r²SCAN+rVV10+SOC single point with density of states (12 atoms, 36 k-points, 288-point k-mesh for the density of states): 25 s on 16 vCPUs (AMD EPYC).", "Together these used 43 vCPU-minutes."]}}